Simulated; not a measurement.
{"material": "amorphous SiO₂/largely crystalline HfO₂ with an oxide layer of 50% Dy and 50% Gd, at 3.6×10¹⁴ cations/cm²", "family": "thinner and thicker dipole layers between amorphous silica and largely crystalline hafnia", "design": {"dopant": "Dy", "codopant": "Gd", "share": 50, "cations": 4}, "added_cations_1e14_per_cm2": {"Dy": 1.81, "Gd": 1.81}, "method": "Learned potentials made this structure. NEP89 quenched the two films, and PET-MAD relaxed them, and then, with every mass set to 25 u, melted the middle of the stack at 5000 K, held it at 3200 K for 4.5 ps, cooled it to 1400 K in 9 ps and then to 100 K, and relaxed it. r²SCAN in VASP at 420 eV (PAW, Γ point, dipole correction) then relaxed it for up to 12 steps, towards 0.12 eV/Å. Atoms tagged 0 stayed where the potentials put them, and those tagged 2 moved as one body. A threshold shift is the vacuum step of a blank, which is the same stack with a layer of HfO₂, less this stack's. The learned potential is poor for open 4f shells, so it melted Y in place of Dy, and only the DFT relaxation tells the two apart. There Dy is trivalent, with its 4f electrons held in the core, so their levels are left out of the gap. The learned potential is poor for open 4f shells, so it melted Y in place of Gd, and only the DFT relaxation tells the two apart. There Gd is trivalent, with its 4f electrons held in the core, so their levels are left out of the gap. Our DFT code has no PAW file of Eu, Gd or Yb with 4f in the core, so VASP calculated these cells. The undoped ones are our DFT code's. The blank's layer has as many cations as this one. What HSE06 adds to the blank is taken from a blank with eight. No cell was tested for whether bonds still join the silica to the hafnia.", "check_against_measurements": "At this dose the method failed its check. With La, Al and Y, mean shifts from the blank were 0.165 V off, where predicting no shift gives 0.166, though the three came out in the measured order. From the stack with no layer, which wasn't the check's zero, they were 0.05 V off. The measured values were interpolated or scaled from other doses, and the other elements and quantities are unchecked at this one. Measured with Dy alone, in other stacks: about −0.25 V from a 1 nm cap, of which an unknown share reached the interface (Van Elshocht et al., Journal of Vacuum Science and Technology B 27, 209, 2009). Measured with Gd alone, in other stacks: about −0.35 V from a cap of unknown dose, though +0.11 V without the gate's silicon overlayer (Caraveo-Frescas et al., Applied Physics Letters, 2012).", "limits": "There is no silicon channel, gate metal or fixed charge, and the layer was put at the interface by hand. The potentials have no explicit long-range electrostatics. PET-MAD's energies favour large dipoles more than r²SCAN's do, so it probably exaggerates differences between layers. The slab's free faces can set its gap. The melt's height is fixed by an assumed volume for each oxide, which the added thickness mostly repeats.", "note": "This is one small glass. Its step scatters from glass to glass by 0.6 to 1.2 V, depending on the layer, so only the mean of many is a prediction. A state's shares are of its weight inside VASP's PAW spheres, and another division would give other shares.", "caution": "Some of these results are doubtful; see the notes after them.", "zero_of_the_shifts": "The blank only adds HfO₂ to HfO₂, which should shift nothing, yet its vacuum step lies 0.21 ± 0.05 V from that of the stack with no layer, for an unknown cause. So the zero of these shifts is unsure by about that much, and those from the blank were mostly more negative than the measured ones.", "threshold_shift_of_all_cells_V": {"mean": -0.305, "standard_error": 0.072, "cells": 127, "mean_from_the_stack_with_no_layer": -0.09}, "r2SCAN": {"vacuum_step_hafnia_less_silica_eV": -1.533, "slab_gap_eV": 3.902, "highest_filled_state_shares": {"Si": 0.0, "O": 0.94, "Hf": 0.02, "Dy": 0.04, "Gd": 0.0}, "lowest_empty_state_shares": {"Si": 0.0, "O": 0.15, "Hf": 0.85, "Dy": 0.0, "Gd": 0.0}, "threshold_shift_V": -0.292, "largest_force_left_eV_per_angstrom": 0.085, "dopants": {"Dy": {"effective_coordination_number": 5.87, "oxygen_bond_angstrom": 2.276, "share_of_its_oxygens_on_Si": 0.64, "share_of_its_oxygens_on_Hf": 0.36}, "Gd": {"effective_coordination_number": 4.87, "oxygen_bond_angstrom": 2.279, "share_of_its_oxygens_on_Si": 0.44, "share_of_its_oxygens_on_Hf": 0.67}}, "Si_O_Si_bridges": 40, "oxygens_on_one_Si": 16, "O_O_bonds": 0}, "structure_from_the_learned_potentials": {"cell_angstrom": [10.5, 10.5, 28.0], "elements": "Si O Si O O O O O O Si O O Si O O O Si O O O Si O O O Si O O O O O Si O Si Si Si Si Si Si O O O O O Si Si O O O Si O O Si O Si Si O O Si O Si O O O O Si O O O O O Si O O Hf O O O O O O O O Hf Hf O Hf O O Hf O O O O O O O O O Hf Hf Hf Hf Hf Hf Hf O Hf O O O O O Hf Hf Hf Hf O O O Hf O O O Hf O O O Hf O O O O O Hf Hf O O O O Hf O Hf O O O O O Dy Dy O Gd Gd O O", "tags": "0010100110000100011111110000010100001110001101101101011001100100011011102112212211121121212121122212121112211112112122112222112222121221121212211111111111", "positions_angstrom": [[4.132, 8.754, 6.0], [2.688, 8.373, 5.298], [7.279, 7.206, 13.696], [7.721, 10.191, 6.361], [0.384, 5.308, 15.143], [3.812, 10.216, 6.608], [1.936, 1.716, 6.118], [3.972, 3.082, 10.107], [3.27, 8.153, 9.726], [5.612, 3.394, 6.712], [0.353, 2.418, 8.208], [10.269, 0.332, 6.714], [8.254, 7.881, 8.535], [9.705, 2.768, 10.376], [8.756, 3.938, 7.97], [3.432, 5.638, 8.418], [9.342, 2.672, 8.802], [1.835, 1.729, 10.819], [10.496, 1.439, 18.706], [6.258, 3.306, 11.13], [3.844, 9.731, 15.729], [5.682, 5.538, 10.042], [6.153, 6.562, 14.694], [0.554, 6.476, 12.742], [0.407, 1.832, 6.67], [3.043, 1.366, 8.388], [9.001, 9.326, 8.518], [4.945, 4.82, 6.288], [0.233, 7.231, 5.619], [0.286, 7.849, 15.119], [9.237, 6.753, 6.058], [1.522, 6.334, 10.169], [8.638, 3.799, 6.343], [2.546, 6.866, 9.043], [3.883, 5.871, 6.863], [1.753, 7.31, 6.145], [1.603, 5.737, 11.704], [5.892, 2.689, 12.617], [3.928, 0.186, 10.533], [9.83, 2.774, 5.842], [2.514, 5.866, 5.968], [5.71, 3.415, 8.316], [8.152, 3.254, 16.987], [0.314, 1.058, 13.919], [7.04, 8.724, 6.142], [5.129, 9.484, 16.688], [7.277, 8.815, 13.919], [8.46, 1.379, 8.324], [5.401, 3.894, 9.876], [0.1, 2.212, 12.763], [4.424, 7.41, 6.888], [10.367, 6.546, 14.224], [5.634, 8.903, 5.338], [6.438, 6.89, 10.64], [0.558, 2.73, 11.326], [9.16, 6.843, 7.681], [8.917, 5.226, 5.63], [3.236, 1.641, 9.944], [7.877, 7.165, 9.92], [3.354, 1.25, 6.819], [6.888, 8.104, 7.664], [3.082, 5.863, 12.294], [7.098, 3.296, 6.046], [4.581, 2.198, 6.308], [8.854, 0.055, 7.474], [1.142, 4.201, 11.479], [3.89, 8.833, 12.308], [1.863, 7.658, 7.765], [6.727, 6.744, 12.224], [5.666, 8.319, 10.42], [4.207, 8.962, 10.739], [8.114, 7.74, 5.395], [9.196, 1.449, 22.648], [7.472, 0.294, 14.212], [8.128, 4.927, 19.087], [6.387, 1.447, 22.698], [9.197, 4.951, 22.645], [8.036, 8.446, 19.077], [1.457, 3.198, 20.886], [3.952, 8.448, 22.649], [0.187, 10.26, 16.858], [1.34, 1.604, 15.067], [1.252, 8.488, 16.682], [10.491, 10.196, 22.274], [2.769, 1.383, 18.999], [4.062, 3.004, 18.539], [3.947, 1.454, 22.644], [5.501, 3.419, 17.122], [7.824, 1.449, 21.175], [3.148, 8.387, 15.197], [3.988, 6.697, 20.689], [8.731, 6.526, 14.022], [9.203, 8.45, 22.648], [8.064, 1.471, 19.03], [3.278, 4.869, 15.236], [3.944, 4.952, 22.649], [6.386, 4.947, 22.699], [3.982, 3.205, 20.689], [6.896, 1.7, 17.345], [5.241, 6.698, 22.275], [6.683, 8.298, 17.534], [2.576, 4.949, 21.173], [9.501, 3.34, 18.492], [9.284, 6.606, 18.599], [3.842, 6.803, 18.543], [6.707, 3.198, 20.885], [10.494, 6.698, 22.27], [4.318, 2.215, 12.8], [0.403, 3.196, 16.994], [3.998, 0.44, 14.728], [5.29, 1.269, 18.533], [9.233, 3.197, 20.691], [1.648, 4.792, 16.557], [1.343, 1.443, 17.145], [7.824, 4.949, 21.174], [4.095, 10.091, 18.641], [9.236, 10.197, 20.691], [1.138, 4.949, 22.696], [8.037, 6.825, 17.002], [9.364, 10.193, 18.464], [1.137, 1.447, 22.702], [6.393, 8.45, 22.7], [6.71, 10.197, 20.883], [5.237, 3.199, 22.272], [5.31, 8.488, 18.995], [2.763, 10.187, 16.931], [6.712, 6.7, 20.888], [5.244, 10.197, 22.273], [1.46, 10.199, 20.886], [3.987, 10.195, 20.692], [10.469, 8.246, 18.243], [9.237, 6.7, 20.688], [6.847, 1.358, 12.717], [2.58, 8.45, 21.175], [2.573, 1.449, 21.175], [6.374, 1.323, 15.475], [3.208, 4.875, 18.917], [1.463, 6.7, 20.881], [1.054, 10.338, 13.195], [10.487, 3.197, 22.275], [2.268, 6.705, 17.172], [7.829, 8.449, 21.176], [1.144, 8.447, 22.698], [2.752, 8.52, 19.019], [2.906, 2.896, 16.91], [7.758, 10.159, 17.152], [9.323, 0.744, 14.482], [3.048, 0.308, 12.759], [4.291, 2.808, 15.02], [0.134, 5.203, 18.267], [3.949, 6.598, 14.054], [6.83, 5.072, 16.292], [5.426, 6.518, 17.369], [6.026, 3.696, 13.917]]}, "structure_after_r2SCAN": {"cell_angstrom": [10.5, 10.5, 28.0], "elements": "Si O Si O O O O O O Si O O Si O O O Si O O O Si O O O Si O O O O O Si O Si Si Si Si Si Si O O O O O Si Si O O O Si O O Si O Si Si O O Si O Si O O O O Si O O O O O Si O O Hf O O O O O O O O Hf Hf O Hf O O Hf O O O O O O O O O Hf Hf Hf Hf Hf Hf Hf O Hf O O O O O Hf Hf Hf Hf O O O Hf O O O Hf O O O Hf O O O O O Hf Hf O O O O Hf O Hf O O O O O Dy Dy O Gd Gd O O", "tags": "0010100110000100011111110000010100001110001101101101011001100100011011102112212211121121212121122212121112211112112122112222112222121221121212211111111111", "positions_angstrom": [[4.132, 8.754, 6.0], [2.688, 8.373, 5.298], [7.268, 7.018, 13.572], [7.721, 10.191, 6.361], [0.248, 4.907, 14.94], [3.812, 10.216, 6.608], [1.936, 1.716, 6.118], [3.946, 3.081, 10.094], [3.317, 8.132, 9.679], [5.612, 3.394, 6.712], [0.353, 2.418, 8.208], [10.269, 0.332, 6.714], [8.254, 7.881, 8.535], [9.678, 2.711, 10.38], [8.756, 3.938, 7.97], [3.432, 5.638, 8.418], [9.342, 2.672, 8.802], [1.828, 1.665, 10.796], [10.37, 0.975, 18.485], [6.2, 3.351, 11.14], [3.758, 9.326, 15.5], [5.647, 5.541, 9.941], [6.179, 6.484, 14.67], [0.584, 6.322, 12.688], [0.407, 1.832, 6.67], [3.043, 1.366, 8.388], [9.001, 9.326, 8.518], [4.945, 4.82, 6.288], [0.233, 7.231, 5.619], [0.225, 7.463, 15.099], [9.237, 6.753, 6.058], [1.492, 6.338, 10.136], [8.638, 3.799, 6.343], [2.546, 6.866, 9.043], [3.883, 5.871, 6.863], [1.753, 7.31, 6.145], [1.615, 5.646, 11.615], [5.856, 2.59, 12.553], [3.944, 0.166, 10.482], [9.83, 2.774, 5.842], [2.514, 5.866, 5.968], [5.71, 3.415, 8.316], [8.047, 2.719, 16.767], [0.213, 0.823, 13.735], [7.04, 8.724, 6.142], [5.055, 9.038, 16.438], [7.343, 8.631, 13.656], [8.46, 1.379, 8.324], [5.362, 3.904, 9.852], [0.122, 2.146, 12.752], [4.424, 7.41, 6.888], [10.311, 6.245, 14.116], [5.634, 8.903, 5.338], [6.413, 6.851, 10.584], [0.548, 2.658, 11.298], [9.16, 6.843, 7.681], [8.917, 5.226, 5.63], [3.245, 1.622, 9.939], [7.872, 7.155, 9.917], [3.354, 1.25, 6.819], [6.888, 8.104, 7.664], [3.12, 5.73, 12.148], [7.098, 3.296, 6.046], [4.581, 2.198, 6.308], [8.854, 0.055, 7.474], [1.148, 4.121, 11.378], [3.824, 8.813, 12.236], [1.863, 7.658, 7.765], [6.622, 6.531, 12.154], [5.696, 8.317, 10.433], [4.225, 8.956, 10.7], [8.114, 7.74, 5.395], [9.097, 0.935, 22.381], [7.434, 0.083, 13.947], [8.032, 4.432, 18.836], [6.288, 0.933, 22.431], [9.098, 4.438, 22.379], [7.902, 7.93, 18.807], [1.358, 2.684, 20.62], [3.853, 7.934, 22.382], [0.127, 9.781, 16.699], [1.352, 1.142, 14.867], [1.242, 8.044, 16.642], [10.392, 9.682, 22.008], [2.66, 0.893, 18.77], [3.953, 2.514, 18.322], [3.848, 0.94, 22.377], [5.404, 2.934, 16.948], [7.725, 0.935, 20.908], [3.048, 7.967, 15.032], [3.889, 6.183, 20.422], [8.694, 6.27, 13.827], [9.104, 7.936, 22.382], [7.947, 0.954, 18.8], [3.141, 4.389, 15.047], [3.845, 4.438, 22.383], [6.287, 4.433, 22.433], [3.883, 2.691, 20.422], [6.786, 1.189, 17.144], [5.142, 6.184, 22.008], [6.576, 7.778, 17.224], [2.476, 4.435, 20.906], [9.393, 2.856, 18.242], [9.178, 6.126, 18.352], [3.75, 6.283, 18.288], [6.608, 2.685, 20.619], [10.395, 6.184, 22.004], [4.302, 2.053, 12.718], [0.275, 2.7, 16.733], [3.897, 0.081, 14.555], [5.168, 0.773, 18.301], [9.134, 2.683, 20.425], [1.499, 4.309, 16.326], [1.246, 0.976, 16.964], [7.725, 4.435, 20.908], [4.03, 9.589, 18.394], [9.137, 9.683, 20.424], [1.038, 4.435, 22.43], [7.965, 6.33, 16.766], [9.253, 9.7, 18.229], [1.038, 0.933, 22.435], [6.294, 7.936, 22.434], [6.611, 9.683, 20.616], [5.137, 2.685, 22.006], [5.202, 7.965, 18.698], [2.7, 9.768, 16.731], [6.613, 6.186, 20.622], [5.145, 9.683, 22.006], [1.361, 9.685, 20.62], [3.888, 9.681, 20.425], [10.371, 7.774, 18.108], [9.138, 6.186, 20.422], [6.849, 1.289, 12.551], [2.48, 7.936, 20.908], [2.474, 0.935, 20.909], [6.272, 0.929, 15.252], [3.106, 4.377, 18.7], [1.364, 6.186, 20.614], [0.812, 10.14, 12.84], [10.388, 2.683, 22.008], [2.173, 6.183, 16.95], [7.729, 7.935, 20.909], [1.044, 7.933, 22.431], [2.641, 8.027, 18.714], [2.783, 2.44, 16.727], [7.657, 9.675, 16.921], [9.238, 0.582, 14.354], [2.851, 0.173, 12.642], [4.205, 2.384, 14.936], [0.016, 4.713, 17.998], [3.958, 6.167, 14.028], [6.777, 4.554, 15.995], [5.303, 5.985, 17.107], [5.975, 3.524, 13.938]]}, "notes_on_the_results": {"known_limit": "Where our DFT code holds a lanthanide's 4f shell in the core, it uses pslibrary's PAW files with an added f projector. That projector was set by agreement with VASP, so a repeat in VASP isn't wholly independent. "}, "run_times": ["melt and quench of 2 cells with the learned potential PET-MAD, 64 runs (154 atoms): 1,922 to 4,210 s each on 4 vCPUs (AMD EPYC, Intel Xeon).", "r²SCAN relaxation in VASP, 128 runs (154 atoms): 624 to 10,352 s each on 16 vCPUs (AMD EPYC, Intel Xeon).", "HSE06 single point in VASP, 4 runs (154 atoms): 999 to 1,909 s each on 16 vCPUs (AMD EPYC, Intel Xeon)."]}